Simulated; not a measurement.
{"formula": "CdTe", "space_group": "F-43m", "property": "the elastic constants, and the bulk, shear and Young's moduli", "method": {"name": "small strains, starting from the crystal as relaxed in PBE", "program": "our DFT code", "run_in": "PBE", "as_run": ["Our DFT code strained the relaxed crystal, in PBE."], "in_general": "The cell is strained slightly along each independent direction, its atoms are relaxed, and the elastic constants are read from the stresses, in the ground state's own method and magnetic order. The moduli are Hill's means for a dense polycrystal at 0 K. They say how a perfect crystal gives at first, and nothing of when it yields or breaks. Our DFT code, VASP or ABINIT gives the forces and stresses, and our own scripts fit the constants to them. Outside our DFT code they also relax the atoms, and they correct VASP's stress for its cutoff."}, "notes": ["Our DFT code strained the relaxed crystal, in PBE."], "values": {"bulk_modulus_in_GPa": 35, "shear_modulus_in_GPa": 13, "Young's_modulus_in_GPa": 36}, "structure": {"cell": {"a": 6.618}, "sites": [["Cd", "4a", 0, 0, 0], ["Te", "4c", 0.25, 0.25, 0.25]], "relaxed_in": "PBE", "starting_structure": "a measured one from the Crystallography Open Database"}, "notes_on_the_results": {"notes": ["Elastic constants in GPa (atoms relaxed under strains of about 1%): C₁₁ = 46.1, C₁₂ = 29.7, C₄₄ = 18.6.", "A polycrystal, by Hill's mean: bulk modulus 35.1 GPa, shear modulus 13.4 GPa, Young's modulus 35.6 GPa, Poisson's ratio 0.33."]}, "run_times": {"this_calculation": ["Our DFT code, PBE relaxation in a fixed cell for the elastic constants, 2 runs (2 atoms, 9×9×9 k-mesh, 3 steps): 12 s each on 4 vCPUs (Intel Xeon)."]}}